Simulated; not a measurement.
{"formula": "CuZn3InS5", "space_group": "P1", "property": "point defect", "of": {"defect": "Cu vacancy", "site": ["Cu", "1a", 0, 0, 0]}, "method": {"name": "r²SCAN supercell at one k-point, searched from several starting structures in PBEsol, corrected for its size, and set against HSE06's band edges", "program": "VASP 6.6.1, with our DFT code for the band edges and the permittivity, and pydefect 0.10.1 for the correction"}, "notes": ["The remaining notes are on the crystal's structure and ground state.", "r²SCAN puts Cu's and Ag's filled d levels too high, so such a compound's gap is typically 0.6 to 1.1 eV too narrow, and can close."], "structure": {"cell": {"a": 6.321, "b": 6.658, "c": 10.172, "alpha": 109.11, "beta": 90.02, "gamma": 89.97}, "sites": [["Cu", "1a", 0, 0, 0], ["Cu", "1a", 0.4993, 0.8712, 0.3973], ["Zn", "1a", 0.0033, 0.2028, 0.4015], ["Zn", "1a", 0.4972, 0.265, 0.2067], ["Zn", "1a", 0.496, 0.4629, 0.5892], ["Zn", "1a", 0.4987, 0.6697, 0.0017], ["Zn", "1a", 0.9903, 0.4022, 0.7944], ["Zn", "1a", 0.9972, 0.7995, 0.598], ["In", "1a", 0.499, 0.0616, 0.7994], ["In", "1a", 0.9978, 0.5984, 0.1997], ["S", "1a", 0.3627, 0.9988, 0.0099], ["S", "1a", 0.3657, 0.4143, 0.7971], ["S", "1a", 0.3674, 0.7907, 0.5868], ["S", "1a", 0.3694, 0.1957, 0.3999], ["S", "1a", 0.3907, 0.6001, 0.2006], ["S", "1a", 0.8624, 0.88, 0.4077], ["S", "1a", 0.8675, 0.2478, 0.1984], ["S", "1a", 0.8677, 0.6714, 0.9895], ["S", "1a", 0.8672, 0.4698, 0.5974], ["S", "1a", 0.8913, 0.0678, 0.8014]], "relaxed_in": "r²SCAN", "starting_structure": "a calculated one from the Materials Project"}, "values": {"host_band_gap_eV": 2.18, "stable_charges": [0, -1], "transition_levels": [{"charges": "0/-1", "above_valence_band_eV": 0.14, "below_conduction_band_eV": 2.04, "kind": "shallow acceptor"}], "formation_energy_with_fermi_level_at_valence_band_top_eV": {"0": 1.05, "-1": 1.19}, "formation_energy_with_fermi_level_in_mid_gap_eV": 0.11, "growth_for_these_energies": {"favours_the_defect": "most", "chemical_potentials_from_elements_at_0_K_eV": {"Cu": -0.59}, "in_equilibrium_with": ["the phases into which the crystal would decompose, in its place", "solid CuInS₂ from the Materials Project", "solid Cu₂InS₃ from Alexandria", "solid CuIn₅S₈ from the Materials Project"]}, "opposite_growth": {"chemical_potentials_from_elements_at_0_K_eV": {"Cu": 0.0}, "in_equilibrium_with": ["the phases into which the crystal would decompose, in its place", "elemental Cu"], "adds_to_formation_energy_eV": 0.59}}, "ground_state": {"method": "r²SCAN", "program": "our DFT code", "energy_above_hull_meV_per_atom": 11, "magnetic_order": "none"}, "notes_on_the_results": {"notes": ["Charges from +1 to −1 were calculated, in a supercell of 80 atoms whose images lie 12.0 Å apart. There, at one mean-value k-point, away from Γ, VASP relaxed seven defect structures with PBEsol, and then, with r²SCAN, the best at each charge that the defect held. A relaxation stops, often at its first step in the second functional, once it is predicted to gain under 4 meV more in the first or 8 meV in the second, and that gain is counted. One that runs out of steps may have up to 50 meV left. The size correction (after Kumagai and Oba) uses a static permittivity of 8.9 to 9.6 by axis. Of two sites it is on the one that is lowest at a charge of −1, by 0.13 eV in PBEsol. Its other charges were started only there, and on another site its levels may differ.", "Aligned by the mean electrostatic potential, HSE06's valence-band top lies 0.68 eV below r²SCAN's, and its conduction-band bottom 0.17 eV above r²SCAN's, whose gap is 1.33 eV with the supercell's settings. Unless it is said below, a deep level stays put while those edges move, so its depth changes by that edge's shift.", "The level (0/−1) is shallow: no deeper state of its hole was found by a search that began in PBEsol, and a hydrogen-like model with a calculated band mass of 0.86 free-electron masses binds it by roughly 0.14 eV.", "At a charge of −1, its 4 nearest S (at first 2.31 Å away) move about 0.05 Å inwards.", "These energies put the crystal 11 meV per atom above its competing phases of other formulas, which is within the functional's error, so it is taken as level with them, which narrows the chemical potentials' range or fixes them.", "With the Fermi level less than 0.98 eV below the conduction-band bottom its energy is below zero, so it would form until it had pushed the Fermi level back."], "on_the_method": {"known_error": "This sort of defect wasn't checked systematically, but donors' levels deeper than 0.1 eV were 0.4 eV from measured ones on average, and anion vacancies' 0.6 eV; formation energies were 0.5 eV off for Schottky and Frenkel pairs, nearly all in halides, and a like calculation of neutral oxygen vacancies was 0.8 eV off."}}, "run_times": {"this_property": ["Our DFT code, r²SCAN single point (20 atoms, 24 k-points): 15 s on 4 vCPUs (AMD EPYC 9R45).", "Our DFT code, HSE06 single point (20 atoms, 36 k-points): 3.3 min on 32 vCPUs (AMD EPYC).", "Our DFT code, r²SCAN single point with band energies (20 atoms, 75 k-points, bands at 4 k-points): 21 s on 16 vCPUs (AMD EPYC).", "Our DFT code, r²SCAN DFPT Γ-point phonons, permittivity and Born charges with their ground state (20 atoms, 60 k-points, further k-points of its own for the field's response): 7.4 min on 16 vCPUs (AMD EPYC).", "pydefect, finite-size charge corrections, 6 runs: 2 to 3 s each on 4 vCPUs (AMD EPYC), summing to 14 s.", "Its runs, timed or not, include those on the perfect crystal, and any on an element, but not those behind its hull of competing phases."]}}